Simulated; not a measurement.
{"formula": "ZnCr2S4", "space_group": "Fd-3m", "property": "the phonon spectrum, its stability, and the vibrational entropy and zero-point energy", "method": {"name": "harmonic phonons, starting from the crystal as relaxed in r²SCAN", "program": "dft", "settings": {"functional": "PBEsol"}, "run_in": "PBEsol", "as_run": ["The crystal was first relaxed again in that method, from 17.87 to 17.22 Å³ per atom. There it has lost its gap, so these are the phonons of another electronic state. Its largest moment there is 2.62 μB, where r²SCAN gave 2.77."], "by_quantity": ["standard entropy: PBEsol, harmonic, at 298 K, on the crystal relaxed again in that", "heat capacity: PBEsol, harmonic, at constant volume, at 298 K, on the crystal relaxed again in that", "highest phonon at Γ without LO–TO splitting: PBEsol, harmonic, on the crystal relaxed again in that"], "in_general": "Force constants come from frozen waves, after relaxing the crystal again if the functional is another, and the LO–TO splitting from Born charges. Anharmonicity is left out, so a structure that heat keeps stable can have imaginary modes. Soft modes depend strongly on the cell, and therefore on the functional. Nine in ten simple crystals' entropies lie within 6% of measured ones (76 tests; CRC Handbook; Robie and Hemingway, 1995). The DFT code gives the forces and Born charges. Our own scripts find the force constants and frequencies at the calculated wavevectors. phonopy interpolates between them, and the scripts sum over its modes."}, "notes": ["Dispersion: every mode's frequency in cm⁻¹ along three lines from Γ, in the reciprocal axes of the conventional cell, up to the wave that doubles the primitive cell. A point with * is interpolated."], "structure": {"origin_choice": 2, "cell": {"a": 10.002}, "sites": [["Zn", "8a", 0.125, 0.125, 0.125], ["Cr", "16d", 0.5, 0.5, 0.5], ["S", "32e", 0.2596, 0.2596, 0.2596]], "relaxed_in": "r²SCAN", "starting_structure": "a measured one from the Crystallography Open Database"}, "values": {"has_no_imaginary_phonon_by_PBEsol": true, "lowest_optical_phonon_at_Γ_(negative_if_imaginary)_by_PBEsol_in_cm⁻¹": 126, "highest_phonon_at_Γ_without_the_LO_shift_by_PBEsol_in_cm⁻¹": 381, "lowest_phonon_among_the_waves_that_double_the_cell_(negative_if_imaginary)_by_PBEsol_in_cm⁻¹": 75, "most_imaginary_phonon_(negative_or_0_if_there_is_none)_by_PBEsol_in_cm⁻¹": 0, "top_of_the_phonon_spectrum_by_PBEsol_in_cm⁻¹": 387, "mean_phonon_frequency_by_PBEsol_in_cm⁻¹": 248, "ratio_of_the_lowest_phonon_gap's_upper_edge_to_its_lower_(1_if_there_is_no_gap)_by_PBEsol": 1, "zero-point_energy_by_PBEsol_in_meV_per_atom": 46.0, "vibrational_entropy_at_298_K_by_PBEsol_in_J/(K·mol_of_atoms)": 24.4, "harmonic_heat_capacity_at_298_K_by_PBEsol_in_J/(K·mol_of_atoms)": 21.9}, "notes_on_the_results": {"notes": ["Harmonic phonons with PBEsol, by frozen waves at 3 distinct wavevectors, interpolated by phonopy from a superlattice that is at least 13 Å across. The crystal was first relaxed again in that method, from 17.87 to 17.22 Å³ per atom. There it has lost its gap, so these are the phonons of another electronic state. Its largest moment there is 2.62 μB, where r²SCAN gave 2.77. The electrons are smeared by 0.15 eV, which weakens any anomaly that comes from the Fermi surface.", "Structure in PBEsol: {\"group\": \"Fd-3m\", \"origin\": 2, \"cell\": {\"a\": 9.88}, \"sites\": [[\"Zn\", \"8a\", 0.125, 0.125, 0.125], [\"Cr\", \"16d\", 0.5, 0.5, 0.5], [\"S\", \"32e\", 0.2603, 0.2603, 0.2603]]} Neighbours: Zn has 4 S at 2.31 Å [ZnS₄ tetrahedron]. Cr has 6 S at 2.37 Å [CrS₆ octahedron, angles 85 to 95°]. S has 1 Zn at 2.31 Å and 3 Cr at 2.37 Å. The shortest Cr–Cr distance is 3.49 Å.", "Stability: no mode is imaginary at the wavevectors that were calculated, and the interpolation finds none between them, though it can miss a weak instability to a uniform strain.", "At Γ the optical modes are at 126 (×3), 131 (×3), 134 (×3), 204 (×2), 244 (×3), 251 (×3), 256 (×2), 288 (×3), 303, 304 (×3), 311 (×2), 329 (×3), 346 (×3), 364 (×3), 377 and 381 cm⁻¹. The whole spectrum's top is 387 cm⁻¹.", "On the zone's boundary, where a wave doubles the cell, the lowest mode at each point is 75 cm⁻¹ at L and 89 cm⁻¹ at X. The softest has 43% of its kinetic energy on S, 38% on Cr and 19% on Zn, and moves the atoms mostly across the wavevector.", "The spectrum has no gap wider than 6 cm⁻¹.", "The mean frequency is 248 cm⁻¹. By element it is 152 for Zn, 240 for Cr and 275 for S. At 298 K the root-mean-square displacement along one axis is 0.089 Å for Zn, 0.074 Å for Cr and 0.079 Å for S.", "The zero-point energy is 46.0 meV per atom, and the vibrational free energy, with it, is 12 meV per atom at 298 K, −93 at 600 K and −289 at 1000 K. At 298 K the entropy is 24.4 and the heat capacity at constant volume 21.9 J/(K·mol of atoms), which is 88% of 3R. These leave out anharmonicity, thermal expansion, the electrons' part and the spins' part.", "Along (ζ, 0, 0), ζ = 0: 0 (×3), 126 (×3), 131 (×3), 134 (×3), 204 (×2), 244 (×3), 251 (×3), 256 (×2), 288 (×3), 303, 304 (×3), 311 (×2), 329 (×3), 346 (×3), 364 (×3), 377, 381; ζ = 1/2*: 56 (×2), 98, 119 (×2), 124, 128 (×2), 132, 146, 149 (×2), 192, 203, 221 (×2), 236, 251, 257, 261, 267 (×2), 270, 293 (×2), 302 (×2), 305, 305, 307, 321, 329 (×2), 336, 345 (×2), 353, 361 (×2), 363, 371, 381; ζ = 1: 89 (×2), 108 (×2), 125 (×2), 129 (×2), 169 (×2), 173 (×2), 174 (×2), 193 (×2), 231 (×2), 257 (×2), 284 (×2), 290 (×2), 291 (×2), 303 (×2), 305 (×2), 327 (×2), 341 (×2), 342 (×2), 356 (×2), 362 (×2), 368 (×2).", "Along (ζ, ζ, 0), ζ = 0: as above; ζ = 1/2*: 70, 80, 100, 116, 123, 124, 126, 134, 139, 143, 151, 174, 180, 201, 214, 216, 219, 249, 258 (×2), 265, 278, 286, 286, 296, 297, 299, 303, 306, 310, 325, 327, 329, 338, 348, 350, 351, 351, 358, 369, 372, 382; ζ = 1: 89 (×2), 108 (×2), 125 (×2), 129 (×2), 169 (×2), 173 (×2), 174 (×2), 193 (×2), 231 (×2), 257 (×2), 284 (×2), 290 (×2), 291 (×2), 303 (×2), 305 (×2), 327 (×2), 341 (×2), 342 (×2), 356 (×2), 362 (×2), 368 (×2).", "Along (ζ, ζ, ζ), ζ = 0: as above; ζ = 1/4*: 44 (×2), 92, 116 (×2), 127 (×2), 129, 130, 136, 151 (×2), 199 (×2), 230, 231 (×2), 250, 255 (×2), 269 (×2), 274, 290 (×2), 300, 303 (×2), 309 (×2), 315, 328 (×2), 336, 346 (×2), 352, 359 (×2), 365, 376, 384; ζ = 1/2: 75 (×2), 96 (×2), 124, 125 (×2), 127, 138, 172, 176 (×2), 181, 181 (×2), 225 (×2), 257, 258 (×2), 268, 283 (×2), 287 (×2), 294, 300 (×2), 309 (×2), 327 (×2), 330, 332, 346 (×2), 354 (×2), 358, 365, 378, 386."]}, "run_times": {"this_calculation": ["PBEsol single point, 3 runs (14 atoms, spin-polarised): from 9 s (4×4×4 k-mesh) to 17 s (8×8×8 k-mesh) on 4 vCPUs, summing to 39 s.", "PBEsol single point, 14 runs (spin-polarised): from 84 s (14 atoms, 8×8×8 k-mesh) to 8.7 min (28 atoms, 256 k-points) on 16 vCPUs, summing to 59 min.", "PBEsol relaxation (14 atoms, 6×6×6 k-mesh, spin-polarised, 5 steps): 19 s on 16 vCPUs (AMD EPYC).", "phonopy, phonon spectrum and thermal properties from given force constants (14 atoms): 2 s on 4 vCPUs (Intel Xeon).", "phonopy, phonon dispersion from given force constants (14 atoms): 1 s on 4 vCPUs (Intel Xeon).", "Together these used 16 vCPU-hours."]}}